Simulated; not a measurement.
{"layers_of": "N(CH3)2", "formula": "C2H6N", "series": "Only the coverage changes.", "face": "θ-CuAl₂(001)", "about": "Part of a network of reactions for the thermal atomic layer deposition of CuAl2 on itself. The slab was cut from the crystal at rev-vdW-DF2's lattice (a = 6.044, c = 4.870 Å), and is 7.1 Å thick, with its lowest 55% of atoms held and Al outermost. In rev-vdW-DF2 it had the lowest surface energy of 29 endings of 9 low-index faces that aren't polar, each in its smallest cell, at chemical potentials midway between those of the film's equilibria with its two neighbouring solids. In rev-vdW-DF2's tests of this slab with Cl, CO and an adatom, a finer k-mesh than the energies' moved an energy of adsorption by up to 0.07 eV (5.8%), a wider cell (where the site was the same) by 0.02 eV (1.8%), and more held layers by 0.10 eV (8.0%), where the percentages are of those energies' mean size. The film is taken to be this form of the crystal, though it may grow in another, or be amorphous.", "method": "Plane-wave PAW DFT in our DFT code. rev-vdW-DF2 made the structures and vibrations, from starts that learned potentials proposed, and r²SCAN+rVV10, optB88-vdW and RPBE are single points on those structures. optB88-vdW is close kin to rev-vdW-DF2, so their agreement shows little. RPBE has no dispersion, so it binds large fragments too weakly, to the slab and to each other. A star marks what is adsorbed. Energies are electronic, with no zero-point energy unless they say so. PET-MAD ran with D3 dispersion. The slab is Al64Cu24, with its lowest 48 atoms held, in a cell of 1.46 nm² by 25 Å, with a dipole correction. Its k-mesh is 3×3 for structures and 3×3 for energies, which are extrapolated from a Gaussian smearing of 0.2 eV. Each energy had a search for lower electronic states. rev-vdW-DF2's also tested for a magnet, and the other methods have spin only where it found one. Each layer is the lowest that was found with every copy whole and touching the slab, and with no atom of the slab over about 1.8 Å from its site. It has to repeat with the cell, so an order that doesn't fit is missed. Copies may not come within bonding distance, of about 1.25 single bonds, except by metal, Si or B atoms, or as bare P. Nothing here tests a layer against breaking up, or against a compound of the film.", "known_errors": ["Against 9 binding energies of H, O and small molecules on Ru, Rh and Ir, derived from measurements, the mean absolute error was 0.33 eV (29% of the mean size) in rev-vdW-DF2, 0.49 (43%) in r²SCAN+rVV10, 0.33 (29%) in optB88-vdW and 0.29 (25%) in RPBE. In rev-vdW-DF2, all of them were too strong. RPBE's error is mostly that of NH₃ and two alkanes, which it binds too weakly or not at all. In rev-vdW-DF2, 7 differences between them of over 0.2 eV (0.61 on average) were 25% off, and 100% had the right sign. So rev-vdW-DF2 missed our pass mark (0.2 eV and 25%, with differences under 50% off and 85% right in sign). Trends between faces are barely tested. No measured case had a halogen, a precursor or a large ligand, or was on Mo or a compound.", "Against the 7 densest layers seen in vacuum on Ru and Rh, the mean absolute error was 0.10 of a layer (17% of the mean size) in rev-vdW-DF2, 0.14 (23%) in r²SCAN+rVV10, 0.10 (17%) in optB88-vdW and 0.08 (14%) in RPBE. Ours end where one more molecule binds by under 30 kT, partly at assumed temperatures, and Cl's and Br's were 56% and 31% too dense in rev-vdW-DF2, though slow sticking may limit the measured ones. Against 2 measured falls of binding with coverage on Ru, the mean absolute error was 0.18 eV (41% of the mean size) in rev-vdW-DF2, 0.15 (34%) in r²SCAN+rVV10, 0.18 (40%) in optB88-vdW and 0.07 (16%) in RPBE. So rev-vdW-DF2 met our pass mark (20% in the layers, and 0.2 eV and 50% in the falls). No measured case was of a large ligand, or on Mo or a compound.", "For 42 random fragments and faces, a search twice as long from another seed differed by 0.010 eV a copy on average over 216 counts (4% of their mean change with coverage), and 0.24 at worst, where no atom of the slab had moved by over 0.8 Å. Where one had, it was 0.037 eV a copy on average over 69 counts (11% of their mean change with coverage), and 0.23 at worst.", "In 54 random cases with no spin in the narrower cells, VASP's r²SCAN+rVV10 gave the changes in a copy's mean energy with coverage within 0.011 eV of this program's on average (2.4% of their mean size), and 0.05 eV at worst."], "search": "At each count the learned potential PET-MAD began 64 to 96 relaxations, of ordered and random arrangements and of changes to the lowest. Another learned potential also ranked the lowest, with short anneals. DFT relaxed up to 4 of each count, and a lower one may exist.", "reaction": "2 CH4(g) + NH3(g) → N(CH3)2* + 2.5 H2(g)", "how_to_read": "A further copy's energy is the mean for those added since the row before. Structures have z from the clean slab's highest atom, and leave out H. Distances between copies leave out H.", "clean_face_in_rev-vdW-DF2": {"sides_Å": [[12.09, 0.0], [0.0, 12.09]], "repeats_of_its_smallest_cell": 4, "work_function_eV": 4.06, "highest_atoms_Å": "Al 0.95 2.08 -2.29; Al 0.95 8.12 -2.29; Al 6.99 2.08 -2.29; Al 6.99 8.12 -2.29; Al 2.08 5.10 -2.29; Al 2.08 11.14 -2.29; Al 8.12 5.10 -2.29; Al 8.12 11.14 -2.29; Al 3.97 0.94 -2.29; Al 3.97 6.99 -2.29; Al 10.01 0.95 -2.29; Al 10.01 6.99 -2.29; Al 5.10 3.97 -2.29; Al 5.10 10.01 -2.29; Al 11.14 3.97 -2.29; Al 11.14 10.01 -2.29; Cu 3.02 3.02 -0.98; Cu 3.02 9.07 -0.98; Cu 9.07 3.02 -0.98; Cu 9.07 9.07 -0.98; Cu 0.00 0.00 -0.98; Cu 0.00 6.04 -0.98; Cu 6.05 0.00 -0.98; Cu 6.04 6.05 -0.98; Al 3.95 5.12 0.00; Al 3.95 11.16 0.00; Al 9.99 5.12 0.00; Al 9.99 11.16 0.00; Al 5.12 2.09 0.00; Al 5.12 8.14 0.00; Al 11.16 2.09 0.00; Al 11.16 8.14 0.00; Al 0.93 3.95 0.00; Al 0.92 9.99 0.00; Al 6.97 3.95 0.00; Al 6.97 9.99 0.00; Al 2.10 0.93 0.00; Al 2.10 6.97 0.00; Al 8.14 0.93 0.00; Al 8.14 6.97 0.00"}, "layers": [{"copies": 1, "per_nm²": 0.7, "each_further_copy_eV": {"rev-vdW-DF2": 0.85, "r²SCAN+rVV10": 0.89, "optB88-vdW": 0.76, "RPBE": 1.88, "range": "1.12 eV, 102% of their mean size (0.13 eV without RPBE)", "signs": "agree"}, "in_rev-vdW-DF2": {"copies_by_their_bonds": {"N to 2 Al": 1}, "bonds_to_the_slab_Å": {"N–Al": "2.03 to 2.04"}, "mean_bader_charge_e": -0.94, "work_function_eV": 3.62, "largest_move_of_a_slab_atom_Å": 0.32, "structure_Å": "C 6.88 8.24 2.38; N 6.05 9.07 1.48; C 5.22 9.90 2.38"}}, {"copies": 2, "per_nm²": 1.4, "each_further_copy_eV": {"rev-vdW-DF2": 0.89, "r²SCAN+rVV10": 1.16, "optB88-vdW": 0.77, "RPBE": 1.87, "range": "1.10 eV, 94% of their mean size (0.39 eV without RPBE)", "signs": "agree"}, "mean_of_all_copies_eV": {"rev-vdW-DF2": 0.87, "r²SCAN+rVV10": 1.02, "optB88-vdW": 0.77, "RPBE": 1.88}, "in_rev-vdW-DF2": {"copies_by_their_bonds": {"N to 2 Al": 2}, "bonds_to_the_slab_Å": {"N–Al": "2.03 to 2.08"}, "to_the_nearest_other_copy_Å": "5.78", "mean_bader_charge_e": -0.93, "work_function_eV": 3.34, "largest_move_of_a_slab_atom_Å": 0.6, "structure_Å": "C 8.20 -0.81 2.35; N 9.08 0.00 1.46; C 9.94 0.79 2.36; C 3.00 8.79 2.68; N 3.34 7.59 1.88; C 3.68 6.52 2.85"}}, {"copies": 3, "per_nm²": 2.1, "each_further_copy_eV": {"rev-vdW-DF2": 0.88, "r²SCAN+rVV10": 0.93, "optB88-vdW": 0.78, "RPBE": 2.07, "range": "1.29 eV, 111% of their mean size (0.15 eV without RPBE)", "signs": "agree"}, "mean_of_all_copies_eV": {"rev-vdW-DF2": 0.87, "r²SCAN+rVV10": 0.99, "optB88-vdW": 0.77, "RPBE": 1.94}, "in_rev-vdW-DF2": {"copies_by_their_bonds": {"N to 2 Al": 3}, "bonds_to_the_slab_Å": {"N–Al": "2.00 to 2.11"}, "to_the_nearest_other_copy_Å": "3.67 to 4.93", "mean_bader_charge_e": -0.95, "work_function_eV": 3.03, "largest_move_of_a_slab_atom_Å": 0.71, "structure_Å": "C 6.59 7.91 2.39; N 5.73 8.74 1.50; C 4.95 9.62 2.41; C 8.31 -0.87 2.36; N 9.09 0.00 1.46; C 9.88 0.88 2.34; C 0.30 5.93 2.68; N 1.47 5.55 1.88; C 2.53 5.14 2.82"}}, {"copies": 4, "per_nm²": 2.7, "each_further_copy_eV": {"rev-vdW-DF2": 1.02, "r²SCAN+rVV10": 1.34, "optB88-vdW": 0.87, "RPBE": 2.04, "range": "1.17 eV, 89% of their mean size (0.47 eV without RPBE)", "signs": "agree"}, "mean_of_all_copies_eV": {"rev-vdW-DF2": 0.91, "r²SCAN+rVV10": 1.08, "optB88-vdW": 0.79, "RPBE": 1.97}, "in_rev-vdW-DF2": {"copies_by_their_bonds": {"N to 2 Al": 4}, "bonds_to_the_slab_Å": {"N–Al": "2.03 to 2.12"}, "to_the_nearest_other_copy_Å": "3.85 to 4.54", "mean_bader_charge_e": -0.95, "work_function_eV": 2.87, "largest_move_of_a_slab_atom_Å": 0.52, "structure_Å": "C 8.30 11.21 2.36; N 9.06 12.12 1.47; C 9.84 12.99 2.37; C 3.21 8.71 2.70; N 3.52 7.53 1.88; C 3.90 6.45 2.81; C 9.84 6.94 2.37; N 9.05 6.08 1.47; C 8.28 5.18 2.36; C 3.21 2.67 2.70; N 3.52 1.49 1.88; C 3.90 0.41 2.81"}}, {"copies": 5, "per_nm²": 3.4, "each_further_copy_eV": {"rev-vdW-DF2": 0.95, "r²SCAN+rVV10": 0.95, "optB88-vdW": 0.81, "RPBE": 2.23, "range": "1.42 eV, 115% of their mean size (0.14 eV without RPBE)", "signs": "agree"}, "mean_of_all_copies_eV": {"rev-vdW-DF2": 0.92, "r²SCAN+rVV10": 1.05, "optB88-vdW": 0.8, "RPBE": 2.02}, "in_rev-vdW-DF2": {"copies_by_their_bonds": {"N to 2 Al": 4, "N to 1 Al": 1}, "bonds_to_the_slab_Å": {"N–Al": "1.86 to 2.12"}, "to_the_nearest_other_copy_Å": "3.66 to 3.93", "mean_bader_charge_e": -0.92, "work_function_eV": 2.87, "largest_move_of_a_slab_atom_Å": 0.72, "structure_Å": "C 8.03 -0.50 2.42; N 8.79 0.36 1.50; C 9.67 1.19 2.36; C 11.68 4.56 3.11; N 10.51 4.90 2.34; C 9.35 5.01 3.19; C 6.78 8.10 2.36; N 5.82 8.82 1.49; C 4.93 9.57 2.40; C 3.33 3.23 2.68; N 4.51 3.57 1.87; C 5.57 3.95 2.82; C 11.28 9.87 2.35; N 12.04 8.99 1.45; C 12.83 8.10 2.34"}}, {"copies": 6, "per_nm²": 4.1, "each_further_copy_eV": {"rev-vdW-DF2": 1.13, "r²SCAN+rVV10": 1.14, "optB88-vdW": 0.98, "RPBE": 2.42, "range": "1.44 eV, 102% of their mean size (0.16 eV without RPBE)", "signs": "agree"}, "mean_of_all_copies_eV": {"rev-vdW-DF2": 0.95, "r²SCAN+rVV10": 1.07, "optB88-vdW": 0.83, "RPBE": 2.09}, "in_rev-vdW-DF2": {"copies_by_their_bonds": {"N to 2 Al": 4, "N to 1 Al": 2}, "bonds_to_the_slab_Å": {"N–Al": "1.86 to 2.12"}, "to_the_nearest_other_copy_Å": "3.60 to 3.79", "mean_bader_charge_e": -0.91, "work_function_eV": 2.9, "largest_move_of_a_slab_atom_Å": 0.67, "structure_Å": "C 10.10 12.80 2.33; N 9.33 11.89 1.45; C 8.58 11.00 2.36; C 6.55 8.02 2.39; N 5.76 8.87 1.47; C 4.94 9.74 2.35; C 1.00 3.28 3.20; N 1.23 4.44 2.36; C 1.70 5.55 3.16; C 8.58 4.95 2.36; N 9.32 5.85 1.45; C 10.10 6.76 2.33; C 6.55 1.98 2.39; N 5.76 2.83 1.47; C 4.94 3.70 2.35; C 1.01 9.32 3.19; N 1.23 10.49 2.36; C 1.70 11.59 3.16"}}, {"copies": 7, "per_nm²": 4.8, "mean_of_all_copies_eV": {"rev-vdW-DF2": 1.05, "r²SCAN+rVV10": 1.2, "optB88-vdW": 0.91, "RPBE": 2.26}, "in_rev-vdW-DF2": {"copies_by_their_bonds": {"N to 2 Al": 5, "N to 1 Al": 2}, "bonds_to_the_slab_Å": {"N–Al": "1.86 to 2.11"}, "to_the_nearest_other_copy_Å": "3.15 to 3.42", "mean_bader_charge_e": -0.89, "work_function_eV": 2.85, "largest_move_of_a_slab_atom_Å": 0.87, "structure_Å": "C 2.77 8.25 3.05; N 2.07 7.25 2.27; C 1.80 6.09 3.07; C 1.01 2.38 2.29; N 0.15 3.20 1.42; C -0.77 3.97 2.30; C 9.67 8.53 2.84; N 10.71 9.13 1.98; C 11.83 9.44 2.89; C 6.71 2.18 2.35; N 5.88 3.05 1.49; C 4.74 3.47 2.35; C 3.52 11.84 3.26; N 4.49 11.10 2.47; C 5.33 10.33 3.35; C 6.01 6.43 2.67; N 7.20 5.93 1.96; C 8.20 5.61 3.00; C 10.02 0.63 2.41; N 9.22 -0.19 1.49; C 8.15 -0.84 2.29"}}, {"copies": 8, "per_nm²": 5.5, "mean_of_all_copies_eV": {"rev-vdW-DF2": 1.18, "r²SCAN+rVV10": 1.35, "optB88-vdW": 1.03, "RPBE": 2.46}, "in_rev-vdW-DF2": {"copies_by_their_bonds": {"N to 2 Al": 4, "N to 1 Al": 4}, "bonds_to_the_slab_Å": {"N–Al": "1.85 to 2.07"}, "to_the_nearest_other_copy_Å": "3.06 to 3.39", "mean_bader_charge_e": -0.86, "work_function_eV": 3.11, "largest_move_of_a_slab_atom_Å": 1.23, "structure_Å": "C 6.68 1.97 2.22; N 5.87 2.83 1.35; C 5.18 3.76 2.26; C 4.72 6.50 3.68; N 5.66 7.12 2.77; C 6.77 7.68 3.53; C 1.17 6.84 3.32; N 1.82 7.71 2.36; C 2.62 8.76 2.97; C 11.71 9.85 3.02; N 12.12 10.83 2.00; C 12.64 12.00 2.75; C 8.38 -0.99 2.21; N 9.26 -0.10 1.41; C 9.80 0.96 2.30; C -0.34 3.71 3.08; N 0.88 3.65 2.30; C 2.00 3.31 3.15; C 8.41 5.02 2.21; N 9.26 5.87 1.35; C 10.03 6.79 2.23; C 5.34 10.55 3.35; N 4.54 11.40 2.50; C 3.84 12.35 3.33"}}, {"copies": 9, "per_nm²": 6.2, "mean_of_all_copies_eV": {"rev-vdW-DF2": 1.5, "r²SCAN+rVV10": 1.6, "optB88-vdW": 1.37, "RPBE": 2.89}, "in_rev-vdW-DF2": {"copies_by_their_bonds": {"N to 2 Al": 6, "N to 1 Al": 3}, "bonds_to_the_slab_Å": {"N–Al": "1.87 to 2.10"}, "to_the_nearest_other_copy_Å": "2.82 to 3.15", "work_function_eV": 2.86, "largest_move_of_a_slab_atom_Å": 1.17, "structure_Å": "C 1.80 5.35 3.34; N 0.89 4.66 2.45; C -0.22 4.12 3.20; C 12.87 7.99 2.09; N 12.10 8.99 1.32; C 11.33 9.79 2.29; C 5.54 10.01 2.31; N 6.20 9.03 1.42; C 7.28 8.36 2.17; C 4.95 3.90 2.14; N 5.90 3.06 1.39; C 6.67 2.29 2.39; C 3.60 8.04 3.80; N 4.47 7.32 2.88; C 5.33 6.54 3.74; C 9.84 1.29 2.06; N 9.13 0.21 1.31; C 8.46 -0.65 2.29; C 0.38 0.65 3.66; N 1.29 1.47 2.88; C 2.17 2.10 3.84; C 2.39 10.97 2.21; N 3.10 11.98 1.41; C 4.16 12.65 2.19; C 8.55 4.87 2.23; N 9.28 5.82 1.39; C 9.93 6.76 2.31"}}, {"copies": 10, "per_nm²": 6.8, "mean_of_all_copies_eV": {"rev-vdW-DF2": 1.72, "r²SCAN+rVV10": 1.88, "optB88-vdW": 1.57, "RPBE": 3.14}, "in_rev-vdW-DF2": {"copies_by_their_bonds": {"N to 2 Al": 5, "N to 1 Al": 5}, "bonds_to_the_slab_Å": {"N–Al": "1.85 to 2.06"}, "to_the_nearest_other_copy_Å": "2.78 to 3.05", "work_function_eV": 3.33, "largest_move_of_a_slab_atom_Å": 1.47, "structure_Å": "C 9.69 12.96 2.26; N 9.10 12.09 1.24; C 8.20 11.19 1.97; C 3.47 8.11 4.08; N 4.30 7.41 3.11; C 5.16 6.57 3.92; C 0.52 3.56 3.36; N 1.39 4.31 2.49; C 2.21 5.15 3.32; C 0.80 12.65 2.42; N 1.59 11.71 1.63; C 2.52 11.07 2.57; C 5.60 9.92 2.41; N 5.98 8.92 1.39; C 6.98 8.01 1.99; C 11.13 6.51 3.51; N 10.29 7.44 2.78; C 9.60 8.21 3.79; C -0.79 10.09 2.27; N 0.00 9.15 1.42; C 0.96 8.38 2.24; C 7.02 2.41 2.11; N 5.97 3.04 1.27; C 5.26 4.05 2.07; C 9.62 3.40 3.96; N 9.36 4.23 2.80; C 8.29 5.12 3.20; C 5.32 0.57 3.85; N 4.53 1.26 2.85; C 3.55 2.03 3.58"}}], "denser_layers": "With 11 copies PET-MAD's relaxations left no such layer: one of the slab's atoms left its site (17 starts); two copies came within bonding distance (10 starts); a copy rose out of contact with the slab (5 starts). DFT didn't try that count. So the last row is where the search ended, and a real layer may saturate before or after it.", "lower_structures": ["In rev-vdW-DF2, with 9 in the cell, a start in which one of the slab's atoms left its site ended 1.75 eV a cell lower, so that layer is at best metastable."], "whether_the_methods_agree_on_further_copies": {"margin_eV": 0.05, "on_each_member's_sign": {"agree": 6, "disagree": 0}, "on_each_pair's_order": {"agree": 5, "disagree": 4, "too_close_to_tell": 6}}, "doubts": ["Some of these results are doubtful; see the notes after them."], "notes_on_the_results": {"doubts": ["With 7, 8, 9, 10 in the cell, atoms of the slab move by up to 1.5 Å, which the listed structures don't show. So those energies include a lifting of atoms or a rebuilding of the face, which wasn't searched for itself. They can lie several eV a cell above the lowest, so no further copy's energy is listed between such a row and the next."]}, "run_times": ["a search for a fragment's layers with the learned potential PET-MAD (196 atoms): 6,075 s on 16 vCPUs (AMD EPYC).", "anneals by molecular dynamics, and relaxations with a learned potential, and not DFT, 10 runs (97 to 178 atoms): 107 to 155 s each on one shared H100.", "relaxations with a learned potential, and not DFT, 10 runs (97 to 178 atoms): 1 to 2 s each on one shared H100.", "rev-vdW-DF2 relaxation of a slab in our DFT code, 40 runs (88 to 178 atoms): 45 to 1,109 s each on 16 vCPUs (AMD EPYC).", "rev-vdW-DF2 single point on a slab in our DFT code, with a search for lower electronic states, 12 runs (88 to 178 atoms): 29 to 424 s each on 16 vCPUs (AMD EPYC).", "r²SCAN+rVV10 single point on a slab in our DFT code, with a search for lower electronic states, 11 runs (88 to 178 atoms): 112 to 264 s each on 16 vCPUs (AMD EPYC).", "optB88-vdW single point on a slab in our DFT code, with a search for lower electronic states, 11 runs (88 to 178 atoms): 32 to 98 s each on 16 vCPUs (AMD EPYC).", "RPBE single point on a slab in our DFT code, with a search for lower electronic states, 11 runs (88 to 178 atoms): 29 to 69 s each on 16 vCPUs (AMD EPYC)."]}